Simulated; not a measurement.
{"formula": "MnAuSn2", "space_group": "P-3m1", "property": "magnetic ground state among collinear orders", "method": {"name": "r²SCAN", "program": "dft", "known_error": "On metals of V to Ni other than oxides and halides in our tests, it told rightly whether a magnet has a net moment or is an antiferromagnet in 82 of 96, made strong magnets' net moments 14% too large on average, and gave moments to 13 of 22 that have no magnetic order. Its competing phases and elements may have used any of our builds. Put on one zero, their energies agreed within 0.13 meV per atom in nine of ten, but about one magnetic run in fifty ended in another state."}, "notes": ["The moments are spins alone, and a site's is that within a sphere whose radius is about 0.4 of its atom's shortest bond.", "The values with spin–orbit coupling rest on a further run, with no atom moved and the spins started along c. All the others leave it out.", "r²SCAN puts grey tin, the reference for Sn, about 0.1 eV per atom too far below white tin, the metal (against the real difference in Mehl et al., arXiv:2010.07168). So a metal's formation energy can be about 0.1 eV too high for each Sn atom, as our fit to measured intermetallics also finds, with a wide scatter. That changes its energy above the hull only where elemental Sn is a competing phase.", "Plain r²SCAN's moments in the antiferromagnetic metals that we tested were about right where the measured ones are large, but 1 to 2 μB too high where those are about 2 μB or less. Plain r²SCAN also gives moments, small or large, to many metals that have no magnetic order."], "caution": "Some of these results are doubtful; see the notes after them.", "values": {"magnetic_order": "antiferromagnetic", "kind_of_order_is_decided_in_this_method": true, "net_moment_μB_per_formula_unit": 0.0, "site_moments_μB": {"Mn": [3.9, -3.9], "Sn": [0.08, -0.08]}, "with_spin_orbit": {"sizes_of_spin_moments_μB": {"Mn": 3.92}}, "without_it_on_the_same_k_points": {"sizes_of_spin_moments_μB": {"Mn": 3.92}}, "list_of_orders": [{"order": "spins opposed in none of the Mn–Mn pairs at 4.31 Å, half at 5.46 Å and none at 7.46 Å", "energy_meV_per_magnetic_atom": -10.2}, {"order": "the ground state's order (spins opposed in none of the Mn–Mn pairs at 4.31 Å, all at 5.46 Å and none at 7.46 Å)", "energy_meV_per_magnetic_atom": -8.6}, {"order": "parallel spins", "energy_meV_per_magnetic_atom": 0}, {"order": "spins opposed in 2/3 of the Mn–Mn pairs at 4.31 Å, all at 5.46 Å and 1/3 at 7.46 Å", "energy_meV_per_magnetic_atom": 19.9}]}, "structure": {"cell": {"a": 4.327, "c": 5.414}, "sites": [["Mn", "1a", 0, 0, 0], ["Au", "1b", 0, 0, 0.5], ["Sn", "2d", "1/3", "2/3", 0.2522]], "relaxed_in": "r²SCAN", "starting_structure": "a guess, made by putting other elements into another crystal's structure, and relaxing or resizing it with learned potentials"}, "ground_state": {"method": "r²SCAN", "program": "dft", "energy_above_hull_meV_per_atom": 84}, "notes_on_the_results": {"notes": ["By their coarse meshes of k-points, the list's energies can be several meV off.", "Spins are parallel out to 4.33 Å, and opposed in all of the Mn–Mn pairs at 5.41 Å and in all at 6.93 Å. The spins form alternating (001) layers, 5.4 Å apart.", "This is the lowest state found from seven collinear starts. The list's distances and energies, per Mn, are from rougher runs with fewer k-points, on the structure relaxed from parallel spins. With the two compared states relaxed and with the full k-points, this state lies 29 meV per Mn below parallel spins. The order that is lowest in the list ends 16.9 meV per Mn above this one. The list leaves out further states, from +43 up."]}}